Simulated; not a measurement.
{"title": "CH₃Cl breaking its C–Cl bond, on bare zinc-blende ZnS(110)", "sort": "an etchant's dissociation", "process": "chemical etching, by neutral molecules or atoms in a vacuum, with no ions, light or solvent", "equation": "the surface + CH₃Cl(g) → CH₃ (on 1 S) + Cl (on 1 Zn)", "notation": "A star marks an atom that is bound to the rest of the solid, a dot a dangling bond, and (g) one molecule or atom in the gas.", "surface": "bare zinc-blende ZnS(110).", "molecules": ["CH₃Cl, chloromethane"], "series": [{"series": "A molecule breaks one of its bonds on a bare surface (the surface: bare zinc-blende ZnS(110))", "what_changes": "the etchant", "here": "CH₃Cl"}, {"series": "A molecule breaks one of its bonds on a bare surface (the etchant: CH₃Cl)", "what_changes": "the surface and its site", "here": "bare zinc-blende ZnS(110)"}], "method": {"slab": "The slab was cut from the bulk crystal, with 5 atomic layers and a bare, relaxed back. The lowest 2 are held. For this record DFT relaxed all but the 24 held atoms of the slab's 60 (Zn₃₀S₃₀), in a periodic cell of 11.39 by 10.74 Å at 90° (1.22 nm²) that is 25 Å high.", "dft": "Plane-wave PAW DFT, with a cutoff of 510 eV (around which the plane waves fade out), a 2×2 mesh of k-points shifted from Γ by 0.5 and 0.5 of a step, Gaussian smearing of 0.01 eV and a dipole correction. Each gas is one molecule in a box, at the same cutoff. Structures were converged on r²SCAN+rVV10's own forces, to 0.03 eV/Å unless a doubt says otherwise, by our optimiser, in which a learned potential only chooses the next point. Each energy is then a single point with a search for lower electronic states, magnetic ones included. The values in HSE06-D3(BJ), rev-vdW-DF2, RPBE and ωB97M-V are such single points on r²SCAN+rVV10's structures, and not those methods' own minima or saddles. RPBE has no dispersion term, so can put a state that dispersion binds, as it does a large adsorbed molecule, far too high.", "search": "Paths were searched with the potential PET-MAD (PET-MAD-S 1.6, learned from r²SCAN without spin), with D3(BJ) added. From 4 choices of reacting atoms it relaxed 106 poses with the bonds half made, tried to climb from 16 of them to saddles, and drove the bonds from 10 other starts, and found 15 paths, repeats included. The choices were of these sorts: with only Cl drawn to Zn; with Cl drawn to Zn and C to S; with Cl drawn to Zn and C to Zn. 3 of the lowest paths were then tried in DFT. The record gives one that runs downhill from the gas if there is one, and otherwise the lowest, preferring those without side reactions. Each saddle has a negative curvature in DFT, and was followed down on both sides. A lower path, or another reaction altogether, may exist. Any barrier between the gas and the path's start wasn't searched for in DFT. Beside those counts, a second search from 40 new starts, with another learned potential, offered DFT one further path. The lowest product was sought from poses of the whole gas, and then by 432 relaxations in another learned potential, with the fragments set down at random sites or as in like cases' products. DFT relaxed 3 of the forms that those searches gave. The times that are listed leave out those searches' runs on the potentials.", "zero_point_terms": "They are harmonic, from the vibrations of 13 atoms at and around the reacting bonds, with all the others held.", "warnings": "The optimiser's points go through the program's interface for dynamics, which can warn of a trajectory's energy whenever the search jumps to an unrelated structure. A real change of electronic state at a given structure shows against its single point, and is then listed as a doubt."}, "known_errors": ["This sort of step hasn't been checked against measurements. Where 17 saddles from the same search were set against experiments, mostly for small molecules on silicon and metals, r²SCAN+rVV10's energy from the gas was off by 0.38 eV on average (70% of their mean size), and too low in 16.", "In a random 44 steps with a whole barrier, a harder search from another seed moved that by a mean 0.04 eV (3%), and lowered no highest saddle by over 0.05 eV, but in two it found only a barrier 0.3 or 0.5 eV (5 or 48%) higher. Of eight with a partial or stray path, it lowered one by 1.05 eV (75% of those barriers' mean). Of 11 with no barrier, it gave a saddle in one. ", "Energies are electronic ones, extrapolated to no smearing, with no zero-point, thermal or entropy terms and no spin–orbit coupling. They hold for this slab and coverage, and the slab's size wasn't varied for this case.", "The usual search tries only some starts, at nearby pairs of sites, so for a dissociation it can miss a much easier route, such as an attack from another side or by a farther atom."], "reacting_bonds": {"mechanism_searched": "One C–Cl bond parts. The halves were drawn towards open atoms of the surface, but are free to end anywhere, or to part further.", "site_and_mechanism": "with Cl drawn to Zn and C to S", "bonds_to_break": ["Cl65–C61"], "pairs_that_the_search_drew_together": ["Zn49–Cl65", "S55–C61"]}, "outcome": "One saddle was found on the path. The lowest product found with no other bond of the gas parted is another form of CH₃ (on 1 S) + Cl (on 1 Zn).", "values": [{"quantity": "barrier", "definition": "The energy of the saddle less that of the adsorbed complex. The path itself starts 0.08 eV above the latter, and no barrier between those two was calculated.", "eV": {"r²SCAN+rVV10": 0.97, "HSE06-D3(BJ)": 1.11, "rev-vdW-DF2": 0.94, "RPBE": 1.12, "ωB97M-V": 1.24}, "agreement": "The slab's 4 methods with dispersion span 0.30 eV, or 31% of r²SCAN+rVV10's value.", "zero_point_term_to_add_eV": {"r²SCAN+rVV10": -0.02}}, {"quantity": "saddle's energy from the gas", "definition": "The energy of the saddle less that of the reactants apart. It's negative where the saddle lies below the gas's level.", "eV": {"r²SCAN+rVV10": 0.38, "HSE06-D3(BJ)": 0.51, "rev-vdW-DF2": 0.45, "RPBE": 1.17, "ωB97M-V": 0.65}, "agreement": "The slab's 4 methods with dispersion agree on the sign, and span 0.27 eV, or 71% of r²SCAN+rVV10's value. RPBE, without dispersion, has the same sign as r²SCAN+rVV10.", "zero_point_term_to_add_eV": {"r²SCAN+rVV10": 0.01}}, {"quantity": "reverse barrier", "definition": "The energy of the saddle less that of the path's end.", "eV": {"r²SCAN+rVV10": 0.98, "HSE06-D3(BJ)": 1.15, "rev-vdW-DF2": 0.96, "RPBE": 1.07, "ωB97M-V": 1.21}, "agreement": "The slab's 4 methods with dispersion span 0.25 eV, or 26% of r²SCAN+rVV10's value.", "zero_point_term_to_add_eV": {"r²SCAN+rVV10": -0.02}}, {"quantity": "largest rise", "definition": "Each method's own largest rise from one state to a later one, between the reactants and the products, among the states that it calculated. In r²SCAN+rVV10 it's from the adsorbed complex to the saddle.", "eV": {"r²SCAN+rVV10": 0.97, "HSE06-D3(BJ)": 1.11, "rev-vdW-DF2": 0.94, "RPBE": 1.17, "ωB97M-V": 1.24}, "agreement": "The slab's 4 methods with dispersion span 0.30 eV, or 31% of r²SCAN+rVV10's value.", "zero_point_term_to_add_eV": {"r²SCAN+rVV10": -0.02}}, {"quantity": "adsorption energy", "definition": "The energy of the adsorbed complex less that of the reactants apart. It's negative where the gas binds, before it reacts. Only places near the reacting sites were searched.", "eV": {"r²SCAN+rVV10": -0.59, "HSE06-D3(BJ)": -0.6, "rev-vdW-DF2": -0.49, "RPBE": 0.05, "ωB97M-V": -0.58}, "agreement": "The slab's 4 methods with dispersion agree on the sign, and span 0.11 eV, or 19% of r²SCAN+rVV10's value. RPBE, without dispersion, has the opposite sign to r²SCAN+rVV10.", "zero_point_term_to_add_eV": {"r²SCAN+rVV10": 0.04}}, {"quantity": "reaction energy", "definition": "The energy of the path's end less that of the reactants apart. It's negative where the step releases energy. The product is the minimum in which this path ends, and may not be the lowest.", "eV": {"r²SCAN+rVV10": -0.6, "HSE06-D3(BJ)": -0.64, "rev-vdW-DF2": -0.51, "RPBE": 0.1, "ωB97M-V": -0.56}, "agreement": "The slab's 4 methods with dispersion agree on the sign, and span 0.13 eV, or 22% of r²SCAN+rVV10's value. RPBE, without dispersion, has the opposite sign to r²SCAN+rVV10.", "zero_point_term_to_add_eV": {"r²SCAN+rVV10": 0.03}}, {"quantity": "reaction energy to the lowest product found", "definition": "The energy of the same bond's splitting, to the lowest product of a separate search over sites and conformers, which a learned potential proposed and DFT relaxed. No path to that product was calculated. This case's series take this value. In it C61 is bonded to H62, H64, H63 and S56; Cl65 is bonded to Zn49.", "eV": {"r²SCAN+rVV10": -0.97, "HSE06-D3(BJ)": -1.0, "rev-vdW-DF2": -0.85, "RPBE": -0.25, "ωB97M-V": -0.94}, "agreement": "The slab's 4 methods with dispersion agree on the sign, and span 0.15 eV, or 15% of r²SCAN+rVV10's value. RPBE, without dispersion, has the same sign as r²SCAN+rVV10."}], "rate_constants": {"about": "log₁₀ of rates in s⁻¹ over one saddle at one site, by harmonic transition-state theory. Each takes its method's energies, and r²SCAN+rVV10's quantum vibrations of the atoms that the zero-point terms cover, with those under 50 cm⁻¹ raised to that. The spread is that of the methods with dispersion. It isn't the whole error, since tunnelling, other paths, anharmonic motion and the other atoms' entropy are left out. None is given where a barrier is too low for the theory, or from a molecule that the method binds by under 3kT. They haven't been checked against measurements, and aren't rates of growth or etching.", "tables": [{"of": "From the gas over the saddle. It's for a free site and an ideal gas at 1 Torr, and holds while adsorbed molecules mostly desorb again. None is given where they would mostly fill the site.", "rates": [{"celsius": 25, "log10_per_second": {"r²SCAN+rVV10": -5.5, "HSE06-D3(BJ)": -7.7, "rev-vdW-DF2": -6.6, "RPBE": -18.8, "ωB97M-V": -10.0}, "spread_in_decades": 4.5}, {"celsius": 250, "log10_per_second": {"r²SCAN+rVV10": -2.4, "HSE06-D3(BJ)": -3.6, "rev-vdW-DF2": -3.0, "RPBE": -9.9, "ωB97M-V": -4.9}, "spread_in_decades": 2.5}, {"celsius": 600, "log10_per_second": {"r²SCAN+rVV10": -0.5, "HSE06-D3(BJ)": -1.2, "rev-vdW-DF2": -0.9, "RPBE": -5.0, "ωB97M-V": -2.0}, "spread_in_decades": 1.5}]}, {"of": "From the adsorbed complex over the saddle. The molecule can desorb instead, so this doesn't rank gases by how readily they react.", "rates": [{"celsius": 25, "log10_per_second": {"r²SCAN+rVV10": -4.2, "HSE06-D3(BJ)": -6.6, "rev-vdW-DF2": -3.7, "RPBE": null, "ωB97M-V": -8.7}, "spread_in_decades": 5.0}, {"celsius": 250, "log10_per_second": {"r²SCAN+rVV10": 2.7, "HSE06-D3(BJ)": 1.4, "rev-vdW-DF2": 3.0, "RPBE": null, "ωB97M-V": 0.2}, "spread_in_decades": 2.8}, {"celsius": 600, "log10_per_second": {"r²SCAN+rVV10": 6.5, "HSE06-D3(BJ)": 5.6, "rev-vdW-DF2": 6.6, "RPBE": null, "ωB97M-V": 4.9}, "spread_in_decades": 1.7}]}, {"of": "Backwards from the path's end over the saddle.", "rates": [{"celsius": 25, "log10_per_second": {"r²SCAN+rVV10": -4.2, "HSE06-D3(BJ)": -6.9, "rev-vdW-DF2": -3.7, "RPBE": -5.6, "ωB97M-V": -7.9}, "spread_in_decades": 4.2}, {"celsius": 250, "log10_per_second": {"r²SCAN+rVV10": 3.0, "HSE06-D3(BJ)": 1.4, "rev-vdW-DF2": 3.2, "RPBE": 2.2, "ωB97M-V": 0.8}, "spread_in_decades": 2.4}, {"celsius": 600, "log10_per_second": {"r²SCAN+rVV10": 6.8, "HSE06-D3(BJ)": 5.8, "rev-vdW-DF2": 6.9, "RPBE": 6.3, "ωB97M-V": 5.5}, "spread_in_decades": 1.4}]}]}, "states": {"about": "All of these are r²SCAN+rVV10's, unless a key names another method. An atom's number is its place in the cell, and a bonded neighbour is any atom within about 1.3 times the sum of the covalent radii, which at a saddle can be a mere contact. Energies count from the surface before the step, with any arriving gas far away. An imaginary wavenumber is from DFT's curvature along a direction that the optimiser's model gave, so its size is a lower limit. Stiff vibrations are the harmonic ones above 1300 cm⁻¹, of the atoms around the reacting bonds alone. A slab's gap and edges are those of the whole thin slab at its k-points, surface states and underside included, so they aren't the material's own. Those points omit Γ, so they can overstate even the slab's gap, and serve only to compare states. Where a molecule has no bound empty level, its LUMO is a state of its box. The dipole is the whole cell's, and is positive where its positive end is on top.", "in_order": [{"state": "the surface before the step", "is": "a minimum", "bonded_neighbours_Å": {"Zn49": "S56 2.25, S60 2.25, S43 2.27", "S55": "Zn50 2.25, Zn52 2.25, Zn40 2.31"}, "bader_charges_e": {"Zn49": 0.93, "S55": -0.91}, "gap_eV": {"r²SCAN+rVV10": 3.61, "HSE06-D3(BJ)": 4.31}, "band_edges_from_the_vacuum_eV": {"r²SCAN+rVV10": {"highest_filled": -6.5, "lowest_empty": -2.9}, "HSE06-D3(BJ)": {"highest_filled": -6.94, "lowest_empty": -2.63}}, "dipole_e_Å": 0.0}, {"state": "the arriving gas", "is": "a molecule of CH₃Cl", "lengths_Å": {"Cl65–C61": 1.78}, "stiff_vibrations_per_cm": [1375, 1478, 1480, 3066, 3168, 3169], "bonded_neighbours_Å": {"C61": "H64 1.09, H63 1.09, H62 1.09, Cl65 1.78", "Cl65": "C61 1.78"}, "bader_charges_e": {"C61": 0.17, "Cl65": -0.3}, "homo_lumo_gap_eV": {"r²SCAN+rVV10": 7.02, "HSE06-D3(BJ)": 7.53}}, {"state": "the adsorbed complex", "is": "a minimum off the path, the lowest that was found with the gas whole, which may lie at another site", "energy_eV": -0.59, "lengths_Å": {"Cl65–C61": 1.8, "Cl65–Zn49": 2.56, "H64–S56": 2.88}, "stiff_vibrations_per_cm": [1363, 1461, 1476, 3059, 3170, 3184], "bonded_neighbours_Å": {"Zn49": "S60 2.28, S56 2.28, S43 2.31, Cl65 2.56", "S56": "Zn51 2.24, Zn49 2.28, Zn39 2.30", "C61": "H63 1.08, H64 1.09, H62 1.09, Cl65 1.80", "H64": "C61 1.09", "Cl65": "C61 1.80, Zn49 2.56"}, "bader_charges_e": {"Zn49": 0.97, "S56": -0.93, "C61": 0.13, "H64": 0.07, "Cl65": -0.29, "sum over the atoms from the gas": 0.05}, "gap_eV": {"r²SCAN+rVV10": 3.61, "HSE06-D3(BJ)": 4.31}, "dipole_e_Å": 0.4}, {"state": "the path's start", "is": "a minimum", "energy_eV": -0.5, "lengths_Å": {"Cl65–C61": 1.8, "Zn49–Cl65": 2.58, "S55–C61": 3.53}}, {"state": "the saddle", "is": "a saddle", "energy_eV": 0.38, "lengths_Å": {"Cl65–C61": 2.3, "Zn49–Cl65": 2.33, "S55–C61": 2.32}, "imaginary_wavenumber_per_cm": 408, "stiff_vibrations_per_cm": [1368, 1396, 3127, 3318, 3347], "bonded_neighbours_Å": {"Zn49": "S60 2.28, S56 2.30, S43 2.44, Cl65 2.33", "S55": "Zn50 2.28, Zn52 2.28, Zn40 2.38", "C61": "H63 1.07, H62 1.08, H64 1.08", "Cl65": "Zn49 2.33"}, "bader_charges_e": {"Zn49": 1.0, "S55": -0.82, "C61": 0.04, "Cl65": -0.51, "sum over the atoms from the gas": -0.16}, "gap_eV": {"r²SCAN+rVV10": 3.48, "HSE06-D3(BJ)": 4.2}, "dipole_e_Å": -0.04}, {"state": "the path's end", "is": "a minimum", "energy_eV": -0.6, "lengths_Å": {"Cl65–C61": 3.4, "Zn49–Cl65": 2.2, "S55–C61": 1.82}, "stiff_vibrations_per_cm": [1353, 1456, 1473, 3009, 3117, 3148], "bonded_neighbours_Å": {"Zn49": "Cl65 2.20, S60 2.32, S56 2.33, S43 2.44", "S55": "C61 1.82, Zn52 2.33, Zn50 2.35, Zn40 2.44", "C61": "H64 1.09, H62 1.09, H63 1.09, S55 1.82", "Cl65": "Zn49 2.20"}, "bader_charges_e": {"Zn49": 1.02, "S55": -0.55, "C61": -0.09, "Cl65": -0.67, "sum over the atoms from the gas": -0.51}, "gap_eV": {"r²SCAN+rVV10": 3.38, "HSE06-D3(BJ)": 4.13}, "dipole_e_Å": -0.18}]}, "structures": {"about": "Positions in Å of the reacting groups and the atoms that hold them, with the vacuum along +z. The minima and saddles are r²SCAN+rVV10's. The slab is periodic in its plane, so two bonded atoms may be printed a cell apart.", "the path's start": "Zn40 5.68 13.43 11.90; S43 3.80 12.07 11.86; Zn49 3.77 10.47 13.52; Zn50 3.80 15.77 13.28; Zn52 7.62 15.76 13.29; S55 5.71 14.71 13.83; S56 5.69 9.31 13.88; S60 1.87 9.24 13.83; C61 4.30 12.82 16.46; H62 5.30 12.63 16.10; H63 3.94 13.78 16.12; H64 4.25 12.73 17.54; Cl65 3.21 11.56 15.78", "the saddle": "Zn40 5.65 13.41 11.84; S43 3.81 12.01 11.98; Zn49 3.75 10.43 13.84; Zn50 3.72 15.87 13.24; Zn52 7.73 15.82 13.28; S55 5.70 14.87 13.72; S56 5.71 9.22 13.86; S60 1.84 9.18 13.86; C61 4.92 13.16 15.09; H62 5.66 12.48 14.71; H63 4.00 13.34 14.57; H64 5.09 13.65 16.04; Cl65 3.75 11.38 15.96", "the path's end": "Zn40 5.65 13.32 11.78; S43 3.79 12.02 11.92; Zn49 3.73 10.58 13.89; Zn50 3.62 15.85 13.31; Zn52 7.81 15.91 13.19; S55 5.75 14.91 13.62; S56 5.66 9.28 13.89; S60 1.88 9.18 13.84; C61 6.01 13.99 15.17; H62 6.92 13.40 15.05; H63 5.15 13.34 15.35; H64 6.13 14.71 15.98; Cl65 3.41 11.85 15.66"}, "run_times": ["search for the step's paths with the learned potential PET-MAD and D3(BJ) (65 atoms): 569 s on 16 vCPUs (AMD EPYC).", "starts for a second search with the learned potential PET-MAD and D3(BJ) (65 atoms): 111 s on 8 vCPUs (Intel Xeon).", "searches for saddles and their ends with a learned potential, and not DFT (65 atoms): 83 s on one shared H100.", "single points on a second search's paths with the learned potential PET-MAD and D3(BJ) (65 atoms): 21 s on 4 vCPUs (Intel Xeon).", "r²SCAN+rVV10 relaxation, with the learned potential PET-MAD choosing the steps, 6 runs (60 to 65 atoms): 53 to 179 s each on 16 vCPUs (AMD EPYC, AMD EPYC 9755, Intel Xeon).", "r²SCAN+rVV10 single point, with a search for lower electronic states, 9 runs (60 to 65 atoms): 65 to 289 s each on 16 vCPUs (AMD EPYC, AMD EPYC 9755, Intel Xeon, Intel Xeon 6975P-C).", "r²SCAN+rVV10 relaxation of a molecule in the DFT code, with the learned potential PET-MAD choosing the steps (5 atoms): 14 s on 8 vCPUs (AMD EPYC).", "r²SCAN+rVV10 single point of a molecule in the DFT code, with a search for lower electronic states (5 atoms): 18 s on 8 vCPUs (AMD EPYC).", "r²SCAN+rVV10 search for saddles and their ends in the DFT code, with the learned potential PET-MAD choosing the steps (65 atoms): 875 s on 16 vCPUs (Intel Xeon).", "rev-vdW-DF2 single point, with a search for lower electronic states, 2 runs (60 to 65 atoms): 81 to 119 s each on 16 vCPUs (Intel Xeon, Intel Xeon 6975P-C).", "RPBE single point, with a search for lower electronic states, 2 runs (60 to 65 atoms): 39 to 71 s each on 16 vCPUs (AMD EPYC, Intel Xeon 6975P-C).", "HSE06-D3(BJ) single point, with a search for lower electronic states (65 atoms): 20 s on one H100.", "ωB97M-V single point, with a search for lower electronic states (65 atoms): 41 s on one H100.", "rev-vdW-DF2 single point of a molecule in the DFT code, with a search for lower electronic states (5 atoms): 15 s on 8 vCPUs (AMD EPYC).", "RPBE single point of a molecule in the DFT code, with a search for lower electronic states (5 atoms): 9 s on 8 vCPUs (AMD EPYC).", "HSE06-D3(BJ) single point of a molecule in the DFT code, with a search for lower electronic states (5 atoms): 23 s on 8 vCPUs (Intel Xeon).", "ωB97M-V single point of a molecule in the DFT code, with a search for lower electronic states (5 atoms): 50 s on 8 vCPUs (AMD EPYC).", "HSE06-D3(BJ) single point, with a search for lower electronic states (60 atoms): 361 s on 16 vCPUs (AMD EPYC).", "ωB97M-V single point, with a search for lower electronic states (60 atoms): 2,052 s on 16 vCPUs (Intel Xeon).", "rev-vdW-DF2 single points on 3 structures in the DFT code, with a search for lower electronic states (65 atoms): 233 s on 16 vCPUs (AMD EPYC).", "RPBE single points on 3 structures in the DFT code, with a search for lower electronic states (65 atoms): 312 s on 16 vCPUs (Intel Xeon).", "HSE06-D3(BJ) single points on 3 structures in the DFT code, with a search for lower electronic states (65 atoms): 1,408 s on 16 vCPUs (AMD EPYC).", "ωB97M-V single points on 3 structures in the DFT code, with a search for lower electronic states (65 atoms): 4,684 s on 16 vCPUs (AMD EPYC).", "r²SCAN+rVV10 force constants by finite differences in the DFT code, 4 runs (60 to 65 atoms): 804 to 1,549 s each on 16 vCPUs (AMD EPYC, Intel Xeon).", "r²SCAN+rVV10 force constants by finite differences in the DFT code (5 atoms): 63 s on 8 vCPUs (AMD EPYC)."]}